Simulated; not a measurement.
{"formula": "MgPt2Ge", "space_group": "Cmcm", "property": "electric field gradients and quadrupole couplings", "method": {"name": "r²SCAN", "program": "dft", "known_error": "These runs use's own PAW data, which differ from the ground state's."}, "notes": ["The gradients are for atoms at rest. Vzz is the tensor's principal value of largest size. A coupling is the size of eQVzz/h, for the isotope's tabulated quadrupole moment Q (Stone, IAEA, INDC(NDS)-0833, 2021).", "Spin–orbit coupling is left out, which can move the gradients at and beside Pt. In our tests it moved some heavy elements' by next to nothing, and Bi's in Bi₂Se₃ by over half.", "We haven't compared a gradient at Pt with measurement, so the known error doesn't cover it."], "caution": "Some of these results are doubtful; see the notes after them.", "structure": {"cell": {"a": 3.398, "b": 10.636, "c": 7.129}, "sites": [["Mg", "4c", 0, 0.0284, 0.25], ["Pt", "8f", 0, 0.3705, 0.0448], ["Ge", "4c", 0, 0.7555, 0.25]], "relaxed_in": "r²SCAN", "starting_structure": "a calculated one from the Alexandria database"}, "values": {"sites": {"Mg": {"Vzz_1e21_V_per_m2": 1.03, "asymmetry": 0.54, "isotope": "25Mg", "quadrupole_coupling_size_MHz": 4.97, "highest_NQR_line_MHz": 1.42}, "Pt": {"Vzz_1e21_V_per_m2": 16.9, "asymmetry": 0.65, "Vzz_axis": "along a"}, "Ge": {"Vzz_1e21_V_per_m2": -6.04, "asymmetry": 0.71, "isotope": "73Ge", "quadrupole_coupling_size_MHz": 28.6, "highest_NQR_line_MHz": 4.57}}}, "ground_state": {"method": "r²SCAN", "program": "dft", "energy_above_hull_meV_per_atom": 48, "magnetic_order": "none"}, "notes_on_the_results": {"notes": ["By Löwdin's projections in the DFT code, Pt's d orbitals hold 9.17 electrons, and dxy + dx²−y² − (dxz + dyz)/2 − dz² is −0.08, with z along the axis of Vzz. These counts move charge from anions to cations, so they compare only between sites with like neighbours, and to about 0.03 electron. A positive imbalance makes Vzz more positive, but uneven p orbitals, which aren't counted, often outweigh it.", "The gradient at Pt is what is left of large parts that cancel.", "At Mg and Ge, a coarser mesh of k-points may change the gradient by up to a quarter, or by 0.04 × 10²¹ V/m² where it is small."]}, "run_times": {"this_property": ["r²SCAN single point with electric field gradients (8 atoms, 3,072 k-points): 92 s on 4 vCPUs (Intel Xeon).", "r²SCAN single point with electric field gradients on a coarser k-mesh as a check (8 atoms, 1,500 k-points): 54 s on 4 vCPUs (Intel Xeon).", "r²SCAN single point (8 atoms, 750 k-points): 32 s on 4 vCPUs (AMD EPYC).", "Together these used 12 vCPU-minutes."]}}